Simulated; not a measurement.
{"title": "On InF₃(01-12), one In atom takes 2 py", "sort": "ligand addition", "process": "A model of a step in thermal atomic layer etching. Materials and reagents are varied systematically, so this pair needn't be a known or workable etch.", "surface": "InF₃(01-12). The reacting atom is one of the top In atoms, chosen for its low coordination. It starts with 6 F as neighbours, of which no F is terminal.", "notation": "Each energy is that of its equation's right side less the left, so it's negative where energy is released. What isn't in square brackets is a gas. py is pyridine.", "series": [{"series": "On fluorides and fluorinated surfaces, a metal atom takes 2 py", "what_changes": "the surface", "here": "InF₃(01-12)"}, {"series": "On InF₃(01-12), one In atom takes 2 of a neutral base", "what_changes": "the ligand", "here": "py"}, {"series": "On InF₃(01-12), one In atom takes one py after another", "what_changes": "their number", "here": 2}], "method": {"slab": "The slab was cut from the crystal, at r²SCAN+rVV10's lattice, as a stoichiometric and nonpolar one whose ending the learned potential PET-MAD chose. Both its sides were relaxed in r²SCAN+rVV10 before its lowest atoms were held. As it relaxed, the face rebuilt itself, so that its top octahedra share edges in pairs, and none has a terminal F. For this record DFT relaxed all but the 24 held atoms of the slab's 96 (In₂₄F₇₂), in a periodic cell of 11.46 by 11.74 Å at 61° (1.17 nm²) that is 30 Å high.", "dft": "Plane-wave PAW DFT in our DFT code, with a cutoff of 570 eV (around which the plane waves fade out), the Γ point alone, Gaussian smearing of 0.02 eV and a dipole correction. Each gas is one molecule in a box, at the same cutoff. Structures were converged on r²SCAN+rVV10's own forces, to 0.03 eV/Å unless a doubt says otherwise, by our optimiser, in which a learned potential only chooses the next point. Each energy is then a single point with a search for lower electronic states, magnetic ones included. The values in HSE06-D3(BJ), rev-vdW-DF2, RPBE and ωB97M-V are such single points on r²SCAN+rVV10's structures, and not those methods' own minima or saddles. RPBE has no dispersion term, so can put a state that dispersion binds, as it does a large adsorbed molecule, far too high.", "search": "Each changed surface was searched with the potential PET-MAD-S 1.6, learned from r²SCAN without spin, with D3(BJ) added, in 192 to 576 relaxations from random starts, short hot dynamics, ligands placed anew and hops of anions. Only forms in which every ligand is whole and bonded to the reacting atom, and no other metal atom has moved by over 1.6 Å, were counted. Those counts include a deeper search, from new starts and with more moves of anions, for the surface with 2 py on its In atom and the surface without its In atom and 3 F. The vacancy was also searched without the limit on moves, which found nothing over 0.1 eV below the given form. More starts were then made from these states' forms and their relatives' (with other ligands, or more or fewer, on this slab or a like one), and most were first relaxed and ranked with a second learned potential. Such a start led DFT to the given form of [the surface with 2 py on its In atom] and [the surface without its In atom and 3 F]. This record's counts and times leave out that ranking, and the starts that weren't kept. Molecules' shapes and spins were searched with the learned potential OrbMol-v2. DFT relaxed the lowest one or few of each, and its own lowest is given. A lower form may exist.", "crystal": "The bulk crystal is InF₃ in the space group R-3c, relaxed in r²SCAN+rVV10, with a 5×5×5 mesh of k-points."}, "known_errors": ["This sort of step hasn't been checked against measurements on surfaces.", "A search with twice the effort and another seed led DFT to a form of one of the changed surfaces over 0.1 eV lower in 11 of 46 repeated cases (by up to 1.33 eV). Those repeats were made without any deeper search. On halides, slabs with 1.5 to 2.1 times the atoms changed 12 cases' energies by 0.076 eV on average (2.1% of their mean size), and by at most 0.22. VASP, on the same structures and where it found the same total moments, changed 26 cases' energies by 0.035 eV on average (1.3% of their mean size), and by at most 0.18. A finer k-mesh changed 24 cases' energies by 0.007 eV on average (0.2% of their mean size), and by at most 0.08.", "With two or more ligands on the atom, one search alone can miss a far lower form. ", "Molecules and crystals passed our check of the changes between like cases, against measured or tabulated enthalpies, which include the vibrations that these energies lack. r²SCAN+rVV10's mean errors, with their shares of the enthalpies' mean size, were 0.17 eV (5%) for 19 sublimations of halides, 0.10 eV (9%) for 13 gaseous dimers and adducts, 0.31 eV (33%) for 9 gas reactions that each exchange two to four F for Cl (half of it from InF₃ alone) and 0.33 eV (35%) for 4 reactions that form gaseous acetylacetonates. In the first two groups its values mostly lie above the enthalpies. On r²SCAN+rVV10's structures the four shares were 4, 8, 50 and 52% in HSE06-D3(BJ); 11, 10, 39 and 46% in rev-vdW-DF2; 43, 42, 41 and 53% in RPBE; 4, 5, 35 and 24% in ωB97M-V.", "Energies are electronic ones, extrapolated to no smearing, with no zero-point, thermal or entropy terms and no spin–orbit coupling. They hold for this slab and coverage, and the slab's size wasn't varied for this case.", "These are differences between minima. No barrier was calculated, nor any decomposition of the ligands, and each gas is the one written molecule, though some would condense or form larger ones."], "values": [{"quantity": "energy to take up the last ligand", "definition": "[the surface with 1 py on its In atom] + pyridine → [the surface with 2 py on its In atom]", "eV": {"r²SCAN+rVV10": -0.82, "HSE06-D3(BJ)": -0.96, "rev-vdW-DF2": -0.87, "RPBE": -0.42, "ωB97M-V": -0.84}, "agreement": "The 4 methods with dispersion agree on the sign, and span 0.14 eV, or 17% of r²SCAN+rVV10's value. RPBE, without dispersion, has the same sign as r²SCAN+rVV10."}, {"quantity": "energy for the atom to leave with its ligands", "definition": "[the surface with 2 py on its In atom] → [the surface without its In atom and 3 F] + InF₃(py)₂", "eV": {"r²SCAN+rVV10": 4.04, "HSE06-D3(BJ)": 3.81, "rev-vdW-DF2": 3.28, "RPBE": 1.39, "ωB97M-V": 3.93}, "agreement": "The 4 methods with dispersion agree on the sign, and span 0.76 eV, or 19% of r²SCAN+rVV10's value. RPBE, without dispersion, has the same sign as r²SCAN+rVV10."}, {"quantity": "energy for the atom to leave as its plain halide", "definition": "[the starting surface] → [the surface without its In atom and 3 F] + InF₃", "eV": {"r²SCAN+rVV10": 4.86, "HSE06-D3(BJ)": 4.41, "rev-vdW-DF2": 3.85, "RPBE": 2.49, "ωB97M-V": 4.68}, "agreement": "The 4 methods with dispersion agree on the sign, and span 1.01 eV, or 21% of r²SCAN+rVV10's value. RPBE, without dispersion, has the same sign as r²SCAN+rVV10."}, {"quantity": "energy of the whole removal from this site", "definition": "[the starting surface] + 2 pyridine → [the surface without its In atom and 3 F] + InF₃(py)₂", "eV": {"r²SCAN+rVV10": 1.98, "HSE06-D3(BJ)": 1.72, "rev-vdW-DF2": 1.29, "RPBE": 0.64, "ωB97M-V": 1.89}, "agreement": "The 4 methods with dispersion agree on the sign, and span 0.69 eV, or 35% of r²SCAN+rVV10's value. RPBE, without dispersion, has the same sign as r²SCAN+rVV10."}, {"quantity": "energy of the whole removal from the bulk crystal", "definition": "[one In atom's share of the bulk crystal] + 2 pyridine → InF₃(py)₂", "eV": {"r²SCAN+rVV10": 0.79, "HSE06-D3(BJ)": 0.64, "rev-vdW-DF2": 0.38, "RPBE": 0.09, "ωB97M-V": 0.72}, "agreement": "The 4 methods with dispersion agree on the sign, and span 0.41 eV, or 52% of r²SCAN+rVV10's value. RPBE, without dispersion, has the same sign as r²SCAN+rVV10."}], "notes": ["In the search for the surface with 2 py on its In atom, the learned potential met a form 0.68 eV below the given one, in which a ligand was no longer bonded to the reacting atom, and which DFT didn't calculate. That form was passed over, so the state may be metastable.", "With 2 py, 2 of the surface's own F have gone to new sites, and that state's energy includes this, on which the methods can differ much."], "states": {"about": "All of these are r²SCAN+rVV10's, unless a key names another method. An atom's number is its place in the cell, and a bonded neighbour is any atom within about 1.3 times the sum of the covalent radii. A slab's gap and edges are those of the whole thin slab at its k-points, surface states and underside included, so they aren't the material's own. Where a molecule has no bound empty level, its LUMO is a state of its box. The dipole is the whole cell's, and is positive where its positive end is on top. Numbers differ from state to state. Positions are those of the reacting atom, its ligands and their bonded neighbours, or of the atoms around a vacancy, with the vacuum along +z.", "each": [{"state": "the starting surface", "formula": "In₂₄F₇₂", "bonded_neighbours_Å": {"In22": "F41 2.08, F42 2.08, F74 2.09, F86 2.09, F88 2.10, F91 2.13"}, "bonds_that_tie_it_to_the_surface_Å": {"In22": [2.08, 2.08, 2.09, 2.09, 2.1, 2.13]}, "bader_charges_e": {"In22": 2.23}, "gap_eV": {"r²SCAN+rVV10": 4.75, "HSE06-D3(BJ)": 6.19}, "band_edges_from_the_vacuum_eV": {"r²SCAN+rVV10": {"highest_filled": -9.62, "lowest_empty": -4.87}, "HSE06-D3(BJ)": {"highest_filled": -10.73, "lowest_empty": -4.55}}, "dipole_e_Å": -0.01, "positions_Å": "In22 2.01 -0.08 14.93; F41 0.46 1.10 15.64; F42 1.37 0.62 13.08; F74 3.32 1.38 15.64; F86 3.42 -1.03 13.72; F88 0.45 -1.48 14.90; F91 3.22 -1.28 16.20"}, {"state": "the surface with 1 py on its In atom", "formula": "In₂₄C₅H₅NF₇₂", "other_starts_relaxed_by_dft_lie_higher_by_eV": [0.01, 0.11, 0.23], "bonded_neighbours_Å": {"In22": "F86 2.09, F74 2.11, F88 2.13, F41 2.14, F42 2.15, F91 2.34, N97 2.26"}, "bonds_that_tie_it_to_the_surface_Å": {"In22": [2.09, 2.11, 2.13, 2.14, 2.15, 2.34]}, "ligands'_bonds_to_metal_atoms_Å": ["py: N97–In22 2.26"], "rise_from_its_starting_place_Å": 0.18, "bader_charges_e": {"In22": 2.19, "N97": -1.31, "sum over the ligands": 0.17}, "gap_eV": {"r²SCAN+rVV10": 3.59, "HSE06-D3(BJ)": 4.33}, "dipole_e_Å": 0.87}, {"state": "the surface with 2 py on its In atom", "formula": "In₂₄C₁₀H₁₀N₂F₇₂", "other_starts_relaxed_by_dft_lie_higher_by_eV": [0.09, 0.63, 0.63, 0.73, 0.74, 0.92], "bonded_neighbours_Å": {"In22": "F86 2.07, F74 2.09, F41 2.10, F91 2.14, N97 2.23, N108 2.24"}, "bonds_that_tie_it_to_the_surface_Å": {"In22": [2.07, 2.09, 2.1, 2.14]}, "ligands'_bonds_to_metal_atoms_Å": ["py: N97–In22 2.23", "py: N108–In22 2.24"], "rise_from_its_starting_place_Å": 1.62, "bader_charges_e": {"In22": 2.09, "N97": -1.35, "N108": -1.34, "sum over the ligands": 0.37}, "gap_eV": {"r²SCAN+rVV10": 3.6, "HSE06-D3(BJ)": 4.43}, "band_edges_from_the_vacuum_eV": {"r²SCAN+rVV10": {"highest_filled": -6.53, "lowest_empty": -2.93}, "HSE06-D3(BJ)": {"highest_filled": -7.06, "lowest_empty": -2.63}}, "dipole_e_Å": 1.19, "positions_Å": "In22 2.66 -0.24 16.55; F41 1.02 1.01 16.16; F74 3.70 1.48 15.97; F86 3.16 -0.94 14.66; F91 4.29 -1.59 16.89; N97 2.98 0.72 18.54; C98 3.54 0.07 19.56; C99 3.76 0.68 20.78; C100 3.39 2.02 20.93; C101 2.82 2.69 19.87; C102 2.63 2.01 18.67; H103 3.82 -0.96 19.38; H104 4.22 0.13 21.59; H105 3.56 2.52 21.88; H106 2.52 3.72 19.93; H107 2.20 2.52 17.81; N108 1.32 -1.74 17.54; C109 0.01 -1.46 17.71; C110 -0.88 -2.40 18.18; C111 -0.43 -3.68 18.48; C112 0.92 -3.96 18.34; C113 1.77 -2.96 17.87; H114 -0.31 -0.46 17.42; H115 -1.93 -2.13 18.26; H116 -1.12 -4.45 18.78; H117 1.33 -4.94 18.52; H118 2.82 -3.15 17.71"}, {"state": "pyridine", "formula": "C₅H₅N", "bader_charges_e": {"N1": -1.24}}, {"state": "the surface without its In atom and 3 F", "formula": "In₂₃F₆₉", "other_starts_relaxed_by_dft_lie_higher_by_eV": [0.22, 0.49, 0.71, 0.75], "bonded_neighbours_Å": {"F41": "In21 2.05, In8 2.10", "In21": "F40 1.93, F34 2.05, F41 2.05, F81 2.09, F69 2.09", "F40": "In21 1.93", "F84": "In9 2.07, In23 2.17", "F72": "In20 2.10, In17 2.14", "In23": "F59 2.07, F75 2.09, F68 2.10, F87 2.10, F74 2.15, F84 2.17", "F87": "In23 2.10, In9 2.14", "In9": "F84 2.07, F77 2.09, F82 2.10, F88 2.10, F43 2.10, F87 2.14"}, "gap_eV": {"r²SCAN+rVV10": 3.93, "HSE06-D3(BJ)": 5.39}, "dipole_e_Å": -0.36, "positions_Å": "In9 -5.19 -0.58 14.92; In21 -0.12 1.24 14.42; In23 -7.16 -3.26 14.96; F40 -0.06 1.31 16.34; F41 1.30 0.51 13.12; F72 3.00 3.24 15.85; F84 -6.94 -1.30 14.07; F87 -6.02 -2.05 16.24"}, {"state": "InF₃(py)₂", "formula": "InC₁₀H₁₀N₂F₃", "bonded_neighbours_Å": {"In1": "F2 1.97, F4 2.00, F3 2.00, N5 2.27, N16 2.28"}, "bader_charges_e": {"In1": 2.03, "F2": -0.76, "F3": -0.77, "F4": -0.77, "N5": -1.33, "N16": -1.33}, "homo_lumo_gap_eV": {"r²SCAN+rVV10": 4.73, "HSE06-D3(BJ)": 5.77}, "positions_Å": "In1 11.58 10.80 8.18; F2 11.84 11.75 6.48; F3 10.45 9.16 7.98; F4 12.51 11.69 9.72; N5 9.69 11.87 8.86; C6 8.49 11.41 8.49; C7 7.32 12.06 8.83; C8 7.40 13.23 9.59; C9 8.65 13.69 9.98; C10 9.77 12.98 9.60; H11 8.50 10.49 7.92; H12 6.37 11.67 8.51; H13 6.50 13.76 9.87; H14 8.75 14.59 10.57; H15 10.78 13.28 9.88; N16 13.38 9.42 8.06; C17 14.56 9.81 8.54; C18 15.70 9.03 8.43; C19 15.60 7.79 7.81; C20 14.37 7.39 7.31; C21 13.28 8.23 7.46; H22 14.56 10.78 9.04; H23 16.64 9.38 8.84; H24 16.47 7.16 7.71; H25 14.25 6.43 6.82; H26 12.28 7.97 7.11"}, {"state": "InF₃", "formula": "InF₃", "bonded_neighbours_Å": {"In1": "F4 1.92, F3 1.92, F2 1.92"}, "bader_charges_e": {"In1": 2.05, "F4": -0.68}}]}, "run_times": ["r²SCAN+rVV10 relaxation in our DFT code, with the learned potential PET-MAD choosing the steps, 22 runs (92 to 118 atoms): 27 to 204 s each on 16 vCPUs (AMD EPYC, AMD EPYC 9755, Intel Xeon).", "r²SCAN+rVV10 single point in our DFT code, with a search for lower electronic states, 22 runs (92 to 118 atoms): 34 to 225 s each on 16 vCPUs (AMD EPYC, AMD EPYC 9755, Intel Xeon).", "search for low forms with the learned potential PET-MAD and D3(BJ), 7 runs (92 to 118 atoms): 1,902 to 4,219 s each on 16 vCPUs (AMD EPYC).", "search for low forms with the learned potential PET-MAD and D3(BJ) (96 atoms): 1,426 s on 32 vCPUs (AMD EPYC).", "rev-vdW-DF2 single point in our DFT code, with a search for lower electronic states, 5 runs (92 to 118 atoms): 29 to 88 s each on 16 vCPUs (AMD EPYC, AMD EPYC 9755).", "RPBE single point in our DFT code, with a search for lower electronic states, 5 runs (92 to 118 atoms): 19 to 60 s each on 16 vCPUs (AMD EPYC, AMD EPYC 9755).", "HSE06-D3(BJ) single point in our DFT code, with a search for lower electronic states, 2 runs (92 to 96 atoms): 15 s each on one H200.", "ωB97M-V single point in our DFT code, with a search for lower electronic states, 2 runs (92 to 96 atoms): 20 to 52 s each on one H200.", "HSE06-D3(BJ) single point in our DFT code, with a search for lower electronic states (107 atoms): 453 s on 16 vCPUs (Intel Xeon).", "ωB97M-V single point in our DFT code, with a search for lower electronic states (107 atoms): 1,583 s on 16 vCPUs (Intel Xeon).", "HSE06-D3(BJ) single point in our DFT code, with a search for lower electronic states, 2 runs (92 to 118 atoms): 12 to 19 s each on one H100.", "ωB97M-V single point in our DFT code, with a search for lower electronic states, 2 runs (92 to 118 atoms): 25 to 29 s each on one H100.", "search for a molecule's low forms with the learned potential OrbMol-v2, 3 runs (4 to 26 atoms): 20 to 137 s each on 8 vCPUs (AMD EPYC, Intel Xeon).", "r²SCAN+rVV10 relaxation of a molecule in our DFT code, with the learned potential OrbMol-v2 choosing the steps, 3 runs (4 to 26 atoms): 20 to 208 s each on 16 vCPUs (AMD EPYC).", "r²SCAN+rVV10 single point of a molecule in our DFT code, with a search for lower electronic states, 2 runs (4 to 11 atoms): 34 to 74 s each on 8 vCPUs (AMD EPYC).", "rev-vdW-DF2 single point of a molecule in our DFT code, with a search for lower electronic states, 2 runs (4 to 11 atoms): 21 to 30 s each on 8 vCPUs (AMD EPYC).", "RPBE single point of a molecule in our DFT code, with a search for lower electronic states, 2 runs (4 to 11 atoms): 11 to 16 s each on 8 vCPUs (AMD EPYC).", "HSE06-D3(BJ) single point of a molecule in our DFT code, with a search for lower electronic states, 2 runs (4 to 11 atoms): 23 to 37 s each on 8 vCPUs (AMD EPYC).", "ωB97M-V single point of a molecule in our DFT code, with a search for lower electronic states, 2 runs (4 to 11 atoms): 58 to 92 s each on 8 vCPUs (AMD EPYC).", "r²SCAN+rVV10 single point of a molecule in our DFT code, with a search for lower electronic states (26 atoms): 225 s on 16 vCPUs (Intel Xeon).", "rev-vdW-DF2 single point of a molecule in our DFT code, with a search for lower electronic states (26 atoms): 106 s on 16 vCPUs (Intel Xeon).", "RPBE single point of a molecule in our DFT code, with a search for lower electronic states (26 atoms): 45 s on 16 vCPUs (Intel Xeon).", "HSE06-D3(BJ) single point of a molecule in our DFT code, with a search for lower electronic states (26 atoms): 95 s on 16 vCPUs (AMD EPYC).", "a run of our DFT code that needed more memory (26 atoms): 106 s on 16 vCPUs (AMD EPYC).", "ωB97M-V single point of a molecule in our DFT code, with a search for lower electronic states (26 atoms): 212 s on 32 vCPUs (Intel Xeon).", "r²SCAN+rVV10 single point of the bulk crystal in our DFT code, with a search for lower electronic states (8 atoms): 4 s on 16 vCPUs (AMD EPYC).", "rev-vdW-DF2 single point of the bulk crystal in our DFT code, with a search for lower electronic states (8 atoms): 5 s on 16 vCPUs (AMD EPYC).", "RPBE single point of the bulk crystal in our DFT code, with a search for lower electronic states (8 atoms): 4 s on 16 vCPUs (AMD EPYC).", "HSE06-D3(BJ) single point of the bulk crystal in our DFT code, with a search for lower electronic states (8 atoms): 83 s on 16 vCPUs (AMD EPYC).", "ωB97M-V single point of the bulk crystal in our DFT code, with a search for lower electronic states (8 atoms): 22 s on one H200."]}